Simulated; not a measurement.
{"property": "capture of carriers at a defect's level", "host": "monoclinic HfO₂", "formula": "HfO2", "space_group": "P2_1/c", "defect": "F on a site of O next to Mg on a site of Hf", "symbol": "F_O–Mg_Hf", "level": "(+1/0)", "lies_on": "site 2 of O's 2 kinds (3 Hf at a mean 2.08 Å in the crystal)", "series": ["Capture at the levels of F_O–Mg_Hf in monoclinic HfO₂", "Capture at the (+1/0) level of F_O in monoclinic HfO₂, alone and with a neighbouring defect", "Capture at the (+1/0) level of Mg_Hf in monoclinic HfO₂, alone and with a neighbouring defect"], "method": "Every value is calculated by DFT, and not measured, in our plane-wave PAW DFT code. Each is under its method's name: the screened hybrid HSE06; DD-r²SCAN, which is r²SCAN with a share of 1/ε∞ = 0.22 of unscreened exact exchange; the middle-range hybrid HISS; or plain r²SCAN, whose gap is too narrow. The cell has 144 sites, on r²SCAN's lattice, with one mean-value k-point and smooth cutoffs centred on 510 eV (HSE06 and HISS) and 570 eV (DD-r²SCAN and r²SCAN). Each charge's start came from a search of many sites, shapes and spins in r²SCAN and HSE06, on an earlier build. HSE06 relaxed those starts. To find two states that a downhill path joins, one charge's structure is then given the other charge and relaxed. Each method relaxed both states at those spins, and followed each along the line through the minima, with closed shells kept unpolarised. Lower electronic states were searched for at both minima's structures, and not at the other points. The points take a looser SCF tolerance than the default, which moved a test's energy by under 0.2 meV. Where the carrier leaves its orbital on the defect, the difference of the two curves is extended as a straight line. Levels have Kumagai and Oba's correction (Phys. Rev. B 89, 195205), and count from that method's own band edges. The ions beyond the cell are added, as a second vibration that a point charge displaces, to the relaxation energies, Huang–Rhys factors, light, barriers and cross-sections. Cross-sections follow Alkauskas, Yan and Van de Walle (Phys. Rev. B 90, 075202), on each method's anharmonic curves. All take HSE06's electron–phonon coupling with the bands within 26 meV of the edge, uncorrected for the cell's charge, and a point charge's Sommerfeld factor at HSE06's harmonic mean mass. That analysis is by our own code. There is no spin–orbit coupling, dispersion term, vibrational entropy or narrowing of the gap by vibrations.", "lab_check": {"result": "This kind missed most of the marks that were set before it was compared with measurements. Only its levels passed. The figures are HSE06's, mostly for Si, Ge and GaN, and no gate oxide or silicon nitride was checked.", "levels": "Passed in HSE06 and DD-r²SCAN, and missed in the other two. 55 of 57 were found, and missed by 0.13 eV on average (10% of the gap), and by up to 0.67. DD-r²SCAN's missed by 0.13, HISS's by 0.18 and r²SCAN's by 0.28. Differences within a host missed by 0.14 eV, which is 90% of their mean size, though those over 0.2 eV had the right sign in 93% of pairs. The only three in oxides (Ga₂O₃ and ZnO) were all about 0.4 eV too shallow (34 to 71% of their depth). HSE06's gaps of GaN and AlN are 8% too narrow, and the other hybrids' 5 to 16% too wide. Oxides' gaps may be further off.", "relaxation_energies": "Missed. 20 were too large by 0.17 eV on average (53% of the measured mean), as an offset and not a factor, and the other hybrids' were larger still. In GaN about 0.07 eV of that comes from how the measured ones are defined. Changes within a host were good to 28%, and those over 0.1 eV had the right sign in 96% of pairs. Ten phonon energies were 37% too low, largely as they leave out the ions beyond the cell.", "light": "Missed. All 16 energies were too low, by 0.45 eV on average (17%; DD-r²SCAN's missed by 12% and HISS's by 11%) and by up to 1.3 in ZnO, though changes over 0.2 eV within a host all had the right sign. Ten widths in GaN were within 11% on average, but their order was unreliable.", "cross_sections": "Missed badly. 30 of 44 got a value. The 16 that release under three times their relaxation energy were off by a median factor of 10, and by up to 10⁵. The other 14 were off by a median factor of about 6,000, and by up to 10¹⁰ or more, nearly all too low, as were all 7 at attractive centres.", "barriers": "Missed. The cross-sections' own had a value for only 11, which missed by 0.02 eV on average, or as much as their size. Of the 16 classical barriers on the curves, 8 were under 0.1 eV, and the rest were 0.12 to 2.3 eV. So a high barrier or a small cross-section here doesn't show that the real capture is slow."}, "known_error": "A random sample, of 69 levels of 25 defects, was repeated in HSE06 in a cell about twice as large, at one k-point. In gaps over 2 eV the levels moved by 0.3% of the gap on average, the relaxation energies by 1.5% of their mean and the barriers by 5% of theirs. In narrower gaps those were 1.3%, 7% and 27%, the last mostly in a few cases. Cross-sections typically moved under twofold, but at worst by over 10⁵ (in Ge). By the later, fuller set of those repeats, about one in nine distances between the minima, and one in seven Huang–Rhys factors, moved by 10% or more. Searching 26 crossings in all coordinates changed their barriers by about 20% of their mean, and lowered 5 by over 0.1 eV. In a small cell, VASP's HSE06 repeated 172 sums of the two relaxation energies to 0.3% of their mean in the wider gaps, and to 0.5% in the narrower. In one more it ended in another electronic state, and was 55% higher. A barrier that rests on an extended curve is rough. Searching 61 defects again, with three times the random moves, found a lower state at 7 of their 183 stable charges (4%).", "definitions": "Q is the mass-weighted distance along the straight line from the higher charge's minimum (x = 0) to the lower's (x = 1). A charge's relaxation energy is its energy at the other's structure above its own minimum. Its phonon energy is from the cell's curvature along Q about that minimum, and its Huang–Rhys factor counts the phonons in its relaxation. A barrier on the curves is the least classical energy at which the two states meet, with the carrier at its band's edge. Tunnelling or a crossing off the line can make a real activation energy far lower, and a repulsive centre's field adds to it. Marcus's is (released − λ)²/4λ, for the mean relaxation energy λ, where the two are within twofold. A capture is inverted if it releases more than the final charge's relaxation energy. Light's energies are vertical ones, between the level and that band's edge. They're given where they lie in the gap and both charges keep the carrier on the defect, and don't show that it glows. A width is at half height, for a Gaussian. It takes one vibration along the line for all those in the cell, and so is narrower than they would give wherever soft and stiff ones both take part. A cross-section is for direct capture by many phonons alone, into one final structure, and is the coefficient over √(3kT/m), with the density-of-states mass. It leaves out capture through excited or hydrogen-like states, other vibrations, Auger capture and light, so a real one can be far larger. The carrier is taken to be in its band, though many oxides trap holes by themselves. A host's atom between the sites, with an empty site beside it, has sometimes just swung aside by about 1 Å, with its bonds whole. A small v is a vacancy.", "notes_with_values_in_HSE06_unless_they_name_another_method": ["In this host HSE06 traps a hole with no defect, about 0.11 eV from its band's edge. So a defect binds one only by as much as its level is deeper than that.", "Some of these results are doubtful; see the notes after them."], "band_gap_eV": {"HSE06": 5.72, "DD-r²SCAN": 6.58, "HISS": 6.58, "r²SCAN": 4.59}, "level_above_valence_band_eV": {"HSE06": 1.41, "DD-r²SCAN": 1.57, "HISS": 1.87, "r²SCAN": 0.36}, "distance_between_the_minima_u½Å": {"HSE06": 5.67, "DD-r²SCAN": 5.66, "HISS": 5.68, "r²SCAN": 5.53}, "longest_move_of_an_atom_Å": {"HSE06": 0.88, "DD-r²SCAN": 0.87, "HISS": 0.87, "r²SCAN": 0.88}, "part_of_each_relaxation_energy_from_ions_beyond_the_cell_eV": 0.28, "states": [{"charge": 1, "net_spin_μB": 0, "structure_in_HSE06": "One Mg lies on a 7-fold site of Hf, with 6 O at 2.03 to 2.26 Å and 1 F at 2.16 Å. One F lies on a 3-fold site of O, with 2 Hf at 2.15 to 2.23 Å, 1 Mg at 2.16 Å and 6 O at 2.50 to 2.76 Å. Those two atoms are 2.16 Å apart. Of the host's other atoms, these have drawn together: O–O from 2.79 to 1.46 Å. Of the host's other atoms, these have drawn apart: Hf–O from 2.14 to 3.05 Å.", "relaxation_is_a_rough_one_from_an_extended_curve_in": "HSE06, HISS and r²SCAN", "relaxation_energy_eV": {"HSE06": 2.83, "DD-r²SCAN": 2.77, "HISS": 3.66, "r²SCAN": 2.34}, "phonon_energy_meV": {"HSE06": 81, "DD-r²SCAN": 81, "HISS": 89, "r²SCAN": 71}, "Huang_Rhys_factor": {"HSE06": 35.0, "DD-r²SCAN": 34.0, "HISS": 41.0, "r²SCAN": 32.0}}, {"charge": 0, "net_spin_μB": 1, "structure_in_HSE06": "One Mg lies on a 7-fold site of Hf, with 1 F at 2.07 Å and 6 O at 2.12 to 2.39 Å. One F lies on a 3-fold site of O, with 1 Mg at 2.07 Å, 2 Hf at 2.14 to 2.24 Å and 6 O at 2.48 to 2.77 Å. Those two atoms are 2.07 Å apart.", "relaxation_energy_eV": {"HSE06": 4.1, "DD-r²SCAN": 4.41, "HISS": 4.58, "r²SCAN": 3.92}, "phonon_energy_meV": {"HSE06": 33, "DD-r²SCAN": 35, "HISS": 36, "r²SCAN": 31}, "Huang_Rhys_factor": {"HSE06": 120.0, "DD-r²SCAN": 120.0, "HISS": 120.0, "r²SCAN": 120.0}}], "electron_capture": {"reaction": "F_O–Mg_Hf(+1) + e⁻ → F_O–Mg_Hf(0)", "centre": "attractive", "energy_released_eV": {"HSE06": 4.31, "DD-r²SCAN": 5.01, "HISS": 4.7, "r²SCAN": 4.23}, "barrier_rests_on_an_extended_curve_in": "HSE06, DD-r²SCAN, HISS and r²SCAN", "barrier_on_the_curves_eV": {"HSE06": 0.0, "DD-r²SCAN": 0.02, "HISS": 0.0, "r²SCAN": 0.01}, "Marcus's_barrier_eV": {"HSE06": 0.05, "DD-r²SCAN": 0.14, "HISS": 0.02, "r²SCAN": 0.1}, "emitted_light_eV": {"HSE06": 0.21, "DD-r²SCAN": 0.6, "HISS": 0.12, "r²SCAN": 0.3}, "no_cross_section": "No usable electron–phonon coupling was obtained."}, "hole_capture": {"reaction": "F_O–Mg_Hf(0) + h⁺ → F_O–Mg_Hf(+1)", "centre": "neutral", "energy_released_eV": {"HSE06": 1.41, "DD-r²SCAN": 1.57, "HISS": 1.87, "r²SCAN": 0.36}, "Marcus's_barrier_eV": {"HSE06": 0.31, "DD-r²SCAN": 0.28, "HISS": 0.31, "r²SCAN": 0.61}, "absorbed_light_that_frees_the_carrier_eV": {"HSE06": 5.51, "DD-r²SCAN": 5.98, "HISS": 6.46, "r²SCAN": 4.28}, "doubts_on_the_cross_section": "The coupling was taken at a minimum beyond the stretch over which the curves follow one orbital, so it may be another orbital's.", "direct_multiphonon_cross_section_at_300_K_cm²": {"HSE06": 6.5e-23, "DD-r²SCAN": 6.4e-23, "HISS": 1.7e-24, "r²SCAN": "under 1e-24"}, "its_range_among_the_hybrids_in_decades": 1.6, "in_HSE06": {"coupling_eV_per_u½Å": 0.056, "coupling_taken_at": "F_O–Mg_Hf(+1)", "Sommerfeld_factor_at_300_K": 1.0, "coefficient_at_300_K_cm³_per_s": 4.3e-16, "cross_section_cm²": {"150 K": "under 1e-24", "450 K": 3.7e-20}, "its_activation_energy_near_300_K_eV": 0.48}}, "agreement_between_methods": {"the_level_lies": {"in the gap's lower half": "HSE06, DD-r²SCAN, HISS and r²SCAN"}, "the_lower_barrier_on_the_curves_is": {"the electron's": "HSE06, DD-r²SCAN, HISS and r²SCAN"}, "the_electron's_capture_is": {"inverted": "HSE06, DD-r²SCAN, HISS and r²SCAN"}, "the_hole's_capture_is": {"not inverted": "HSE06, DD-r²SCAN, HISS and r²SCAN"}, "range_of_λ_among_the_hybrids_as_percent_of_its_mean": 18}, "atoms_in_HSE06": {"orbital_that_takes_the_carrier": "By Löwdin's projections at x = 0.5 and one k-point, which can make like atoms differ, it has 45% on O2 (mostly p) and 32% on O6 (mostly p), and 4% on the half of the atoms that is furthest from the defect.", "bonds_and_near_distances_that_change_most_Å_from_+1_to_0": ["O6–O2 1.461 → 2.710", "Hf4–O2 3.054 → 2.230", "Hf3–O6 2.220 → 2.014", "O5–Mg1 2.194 → 2.389", "Hf2–O6 2.186 → 2.004", "O6–Mg1 2.262 → 2.128"], "columns": "atom | place at x = 0, in Å from the defect's middle | move to x = 1, in Å | moments at x = 0 and 1, in μB | Bader charges likewise", "nearest_atoms": ["Mg1 | -0.94 0.51 -0.16 | 0.10 0.03 0.11 | 0.00 0.01 | 1.77 1.78", "F1 | 0.94 -0.51 0.16 | 0.01 0.03 -0.04 | 0.00 0.00 | -0.83 -0.83", "O1 | -1.42 -0.87 -1.57 | 0.02 0.03 0.01 | 0.00 0.00 | -1.44 -1.44", "O2 | 0.41 2.04 -0.01 | 0.10 -0.04 -0.88 | 0.00 0.80 | -0.77 -0.85", "O3 | -1.84 -0.93 1.09 | -0.01 -0.02 0.00 | 0.00 0.00 | -1.44 -1.43", "O4 | -2.29 1.77 0.92 | -0.05 -0.01 -0.04 | 0.00 0.00 | -1.44 -1.45", "Hf1 | 2.22 -2.04 -0.62 | 0.00 0.01 0.01 | 0.00 0.00 | 2.79 2.79", "O5 | -1.76 1.73 -1.79 | -0.12 0.03 -0.04 | 0.00 0.00 | -1.43 -1.41", "Hf2 | 1.83 0.21 2.07 | -0.11 0.06 0.01 | 0.00 0.00 | 2.78 2.78", "O6 | 0.30 1.60 1.38 | -0.23 -0.28 0.32 | 0.00 0.04 | -0.79 -1.37", "O7 | 3.23 -0.92 1.05 | -0.02 0.01 -0.01 | 0.00 0.00 | -1.40 -1.41", "O8 | 0.52 -1.17 2.75 | 0.05 -0.11 -0.01 | 0.00 0.00 | -1.37 -1.37", "O9 | 1.42 -1.27 -2.41 | 0.01 -0.01 -0.01 | 0.00 0.00 | -1.36 -1.36", "O10 | 0.47 -3.03 -0.84 | -0.01 0.02 0.02 | 0.00 0.00 | -1.36 -1.36", "Hf3 | -1.20 2.84 2.45 | 0.06 -0.09 -0.01 | 0.00 0.00 | 2.78 2.77", "Hf4 | -0.38 2.84 -2.84 | 0.04 -0.03 0.07 | 0.00 0.00 | 2.75 2.77", "O11 | 0.85 1.30 -3.40 | 0.03 0.00 -0.01 | 0.00 0.06 | -1.37 -1.34", "Hf5 | 2.22 3.24 -0.46 | 0.04 0.03 -0.10 | 0.00 0.01 | 2.77 2.76", "O12 | -0.31 1.97 4.16 | -0.08 0.14 0.19 | 0.00 0.00 | -1.37 -1.36"]}, "curves_in_HSE06": {"columns": "x | Q in u½Å | the cell's energy in eV above its own minimum, of F_O–Mg_Hf(+1) | of F_O–Mg_Hf(0). Brackets mark a point that the curve leaves out, as one charge's electrons are changing their state there or before it, and a dash one that wasn't obtained.", "points": ["-0.26 | -1.48 | 2.665 | –", "-0.21 | -1.17 | 1.451 | –", "-0.15 | -0.84 | 0.631 | –", "-0.10 | -0.57 | 0.266 | (4.574)", "0.00 | 0.00 | 0.000 | (3.819)", "0.12 | 0.71 | 0.245 | 2.628", "0.25 | 1.42 | 0.756 | 1.624", "0.38 | 2.12 | 1.320 | 0.980", "0.50 | 2.83 | 1.806 | 0.596", "0.62 | 3.54 | 2.133 | 0.367", "0.75 | 4.25 | 2.285 | 0.206", "0.88 | 4.96 | (2.321) | 0.063", "1.00 | 5.67 | (2.322) | 0.000", "1.19 | 6.76 | (2.459) | 0.182", "1.35 | 7.63 | (2.824) | 0.621", "1.51 | 8.54 | (3.567) | 1.430", "1.66 | 9.42 | (4.751) | 2.646"]}, "host_crystal": {"primitive_cell_Å": ["5.1136 0.0000 -0.0068", "0.0000 5.1816 0.0000", "-0.8647 0.0000 5.2237"], "supercell_matrix": [[-1, 2, -1], [1, 2, 1], [2, -1, -1]], "nearest_image_Å": 12.4, "means_over_directions_in_r²SCAN": {"optical_permittivity": 4.55, "static_permittivity": 17.6, "mean_longitudinal_optical_phonon_meV": 83}, "masses_of_one_band_and_valley_in_HSE06": {"electron": {"density_of_states": 1.6, "harmonic_mean": 1.3}, "hole": {"density_of_states": 3.1, "harmonic_mean": 2.7}}}, "notes_on_the_results": {"notes_with_values_in_HSE06_unless_they_name_another_method": ["At the other charge's structure F_O–Mg_Hf(+1) has a lower electronic state than the one whose values are given: by 1.13 eV in DD-r²SCAN (net spin 0 μB).", "F_O–Mg_Hf(0) is never the lowest charge (a negative U), by at least 0.32 eV: +1 and -1 are equal at 1.09 eV from the valence band's edge.", "In HSE06, DD-r²SCAN and HISS the carrier changes its orbital on the defect between the minima. The curves keep to one orbital, so barriers beyond that change are less sure.", "In HSE06, DD-r²SCAN, HISS and r²SCAN an atom moves by over 0.6 Å, so one straight vibration describes the change only roughly.", "In DD-r²SCAN the relaxation energy of F_O–Mg_Hf(+1) is from a calculated point that the curves leave out, where the carrier has partly spread. The extended curve passes above it, at 3.08 eV, since the spreading lowers that point and the extension can overshoot."]}, "run_times": ["HSE06 relaxation and search for lower electronic states in our DFT code, 3 runs (144 atoms): 33 to 70 s each on one H100.", "HSE06 in our DFT code: both charges' relaxations, the points of both curves, and the searches for lower electronic states (144 atoms): 316 s on one H100.", "HSE06 relaxation of the perfect supercell, and band edges in the primitive cell, in our DFT code (144 atoms): 19 s on one H200.", "HSE06 electron–phonon couplings with the band edges in our DFT code (144 atoms): 87 s on one H100.", "DD-r²SCAN in our DFT code: both charges' relaxations, the points of both curves, and the searches for lower electronic states (144 atoms): 433 s on one H100.", "DD-r²SCAN relaxation of the perfect supercell, and band edges in the primitive cell, in our DFT code (144 atoms): 26 s on one H200.", "HISS in our DFT code: both charges' relaxations, the points of both curves, and the searches for lower electronic states (144 atoms): 471 s on one H100.", "HISS relaxation of the perfect supercell, and band edges in the primitive cell, in our DFT code (144 atoms): 49 s on one H200.", "r²SCAN in our DFT code: both charges' relaxations, the points of both curves, and the searches for lower electronic states (144 atoms): 2,053 s on 32 vCPUs (AMD EPYC 9755).", "r²SCAN relaxation of the perfect supercell, and band edges in the primitive cell, in our DFT code (144 atoms): 21 s on 32 vCPUs (AMD EPYC)."]}